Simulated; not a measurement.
{"formula": "Li3Y2TiS6", "space_group": "C2/m", "property": "magnetic ground state among collinear orders", "method": {"name": "r²SCAN", "program": "dft", "known_error": "On insulators without a U in our tests, it told rightly whether a magnet has a net moment or is an antiferromagnet in 124 of 135, missed measured ordered moments by 0.4 μB on average, and gave an order to 9 of 22 that really have none. Its competing phases and elements may have used any of our builds. Put on one zero, their energies agreed within 0.13 meV per atom in nine of ten, but about one magnetic run in fifty ended in another state."}, "notes": ["The moments are spins alone, and a site's is that within a sphere whose radius is about 0.4 of its atom's shortest bond."], "caution": "Some of these results are doubtful; see the notes after them.", "values": {"magnetic_order": "antiferromagnetic", "kind_of_order_is_decided_in_this_method": true, "net_moment_μB_per_formula_unit": 0.0, "site_moments_μB": {"Ti": [0.78, -0.78]}, "list_of_orders": [{"order": "the ground state's order (spins opposed in all of the Ti–Ti pairs at 6.49 Å, all at 6.58 Å and none at 6.60 Å)", "energy_meV_per_magnetic_atom": -3.0}, {"order": "spins opposed in none of the Ti–Ti pairs at 6.49 Å, half at 6.58 Å and all at 6.60 Å", "energy_meV_per_magnetic_atom": -3.0}, {"order": "spins opposed in none of the Ti–Ti pairs at 6.49 Å, all at 6.58 Å and none at 6.60 Å", "energy_meV_per_magnetic_atom": -1.9}, {"order": "spins opposed in all of the Ti–Ti pairs at 6.49 Å, none at 6.58 Å and none at 6.60 Å", "energy_meV_per_magnetic_atom": -1.9}, {"order": "parallel spins", "energy_meV_per_magnetic_atom": 0}]}, "structure": {"cell": {"a": 6.599, "b": 11.376, "c": 6.495, "beta": 109.22}, "sites": [["Li", "2a", 0, 0, 0], ["Li", "4g", 0, 0.3399, 0], ["Y", "4h", 0, 0.17, 0.5], ["Ti", "2d", 0, 0.5, 0.5], ["S", "4i", 0.2687, 0, 0.7372], ["S", "8j", 0.2417, 0.3429, 0.7483]], "relaxed_in": "r²SCAN", "starting_structure": "a calculated one from the Alexandria database"}, "ground_state": {"method": "r²SCAN", "program": "dft", "energy_above_hull_meV_per_atom": 34}, "notes_on_the_results": {"notes": ["By their coarse meshes of k-points, the list's energies can be several meV off.", "Spins are opposed in all of the Ti–Ti pairs at 6.49 Å and in all at 6.58 Å. With its spins parallel, the net moment is 1.00 μB per formula unit, which counts the spin outside the spheres too.", "This is the lowest state found from seven collinear starts. The list's distances and energies, per Ti, are from rougher runs with fewer k-points, on the structure relaxed from parallel spins. With the full k-points, and relaxed only where that promised a gain, this state lies 3.0 meV per Ti below parallel spins. Relaxing this order promised next to no gain, so its structure is the one to which the parallel start relaxed. The list leaves out further states, from −0.7 up.", "Without a U, the gap in r²SCAN of a compound with moments on an open d shell can be several times too narrow."]}}